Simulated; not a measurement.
{"film": "amorphous sp²-bonded BN", "gas": "Kr", "method": "Plane-wave PAW DFT in VASP 6.6.1, at Γ, in fixed periodic cells with one neutral molecule or atom of the gas. The learned potential PET-MAD-S 1.6, with D3, proposed the sites and paths, and chose the optimiser's steps. Any structure here was then relaxed on r²SCAN+rVV10's own forces, with a cutoff of 400 eV and VASP's standard PAW datasets for most non-metals. Those settings also gave the vibrations, and leave multiple bonds such as N₂'s about 1% too long. Energies are single points at those structures, with more accurate datasets and a cutoff of 600 eV, in r²SCAN+rVV10, rev-vdW-DF2, PBE0-D3(BJ) and r²SCAN. The last lacks long-range dispersion, and any of them may prefer another site or path than the first's. Spin is assumed to be absent. Energies have no zero-point or thermal term, unless they say so.", "cells": "The film is modelled by 5 periodic cells, with no surface, which were chosen from 12 for a low energy and a wide gap. Each was built from chosen groups, with no dangling bond, by Wooten, Winer and Weaire's bond switching on our own rough springs, at a chosen 2.1 g/cm³, so its chemistry is assumed, and a deposited film has more defects. The learned potential PET-MAD-S 1.6 then relaxed each, with or without a brief anneal, and kept whichever of 20 or more local disturbances lowered it, and r²SCAN+rVV10 relaxed it to zero stress. This case tried 5 of them, with their atoms relaxed again in VASP.", "check_against_measurements": "This case has no verdict of its own. r²SCAN+rVV10's medians, with zero-point energy, were compared with measurements by marks that were set beforehand. For He, Ne, H₂, O₂, Ar and N₂ in plain, melt-quenched amorphous SiO₂ they're 0.07 eV from silica glass's heats of solution on average, and five bind too strongly. That passes the mark of 0.1 eV, but is 64% of their mean size, so it shows little more than that they're small. SiO₂ of ordinary density that was built by bond switching does the same.", "known_errors": "These are in r²SCAN+rVV10, with percentages of the values' mean size. A case's cells scatter by 0.12 eV (33%) on average, as a standard deviation, so a median of five is itself rough. In cells of 22 films, nearly all of light elements, eight k-points, relaxing at the final settings, or single points in a second code (our DFT code) each moved the value by at most 0.006 eV (under 2%) on average, as did eight copies of the cell with one molecule, in the learned potential. A harder search from another seed found a site more than 0.05 eV lower in 1 of 30 cells, by 0.38 eV (57% of that one).", "film_alone": {"atoms_in_a_cell": {"B": 66, "N": 66}, "density_g_per_cm3": 2.12, "median_gap_at_Γ_eV": {"r²SCAN+rVV10": 2.46, "rev-vdW-DF2": 1.95, "PBE0-D3(BJ)": 4.1, "r²SCAN": 2.49}}, "definitions": "A cell's energy of solution is that of moving one molecule or atom from the vacuum to the lowest site found in that cell, and is negative where it binds. The gas has to stay whole, with no new covalent bond, though it may bind to a metal's ion, and H₂O, NH₃, HF and H₂ to any cation. The potential relaxed it from dozens of starts in each cell, and r²SCAN+rVV10 from the lowest few of those. A real film also has rare sites that cells so small lack, which could hold the first of a gas more tightly. The gas's vibrations are harmonic, with the film held. One whose force constant is negative or under 0.05 eV/Å² is listed as soft, and is raised to that wherever it's used. The film's strain energy is that of its atoms as they stand, with the gas taken away, minus the relaxed film's. Two of the film's atoms count as bonded up to 0.33 Å beyond their covalent radii's sum, but not a metal to a metal, Si or Ge, nor two cations that only share an edge. A bond is listed as broken or made only if their distance also changes by more than 0.5 Å.", "cells_with_a_value": 5, "median_energy_of_solution_eV": {"r²SCAN+rVV10": -0.27, "rev-vdW-DF2": -0.24, "PBE0-D3(BJ)": -0.2, "r²SCAN": 0.08}, "methods_with_dispersion_agree": {"on_the_sign": true, "spread_eV": 0.07, "as_a_percent_of_r²SCAN+rVV10's": 26}, "r²SCAN+rVV10's_median_with_the_gas's_zero-point_energy_eV": -0.25, "by_cell": {"cell 1": {"energy_above_the_free_gas_eV": {"r²SCAN+rVV10": -0.27, "rev-vdW-DF2": -0.26, "PBE0-D3(BJ)": -0.2, "r²SCAN": 0.08}, "r²SCAN+rVV10": {"zero-point_energy_above_the_free_gas's_eV": 0.01, "gas's_wavenumbers_per_cm": [40, 40, 100], "nearest_contacts_Å": "Kr···B 3.14, Kr···B 3.24, Kr···N 3.29, Kr···N 3.30, Kr···N 3.36, Kr···B 3.36", "gas's_Bader_charge": 0.0, "from_its_centre_to_the_untouched_film's_nearest_atom_Å": 3.07, "film's_largest_move_Å": "N 0.08", "film's_strain_energy_eV": 0.03, "film's_bonds_changed": "none", "film's_atoms_within_4_Å_of_that_centre": "B -2.52 0.72 1.74; B 2.61 -1.06 -1.60; N -1.50 1.15 2.69; N 2.69 -1.86 -0.40; N 1.64 -1.21 -2.67; B 2.57 1.38 -1.67; N -2.97 -0.68 1.62; N 1.63 1.36 -2.74; B -3.36 -1.00 0.25; B -0.79 0.17 3.47; N -1.06 3.19 1.25; N -3.04 1.75 0.89; N -3.60 0.07 -0.70; N -2.49 -1.35 -2.36; N -1.15 -1.24 3.29; N 0.39 3.69 -0.69; N 3.43 0.19 -1.56; B -1.06 2.57 2.56; B 0.68 -2.30 -2.94; N 2.80 2.48 -0.78; B -3.58 1.47 -0.40; B 1.79 0.06 -3.47; B -2.38 3.01 0.79; B 1.55 -3.14 1.85; B -3.37 -0.26 -2.06"}}, "cell 2": {"energy_above_the_free_gas_eV": {"r²SCAN+rVV10": 0.28, "rev-vdW-DF2": 0.32, "PBE0-D3(BJ)": 0.31, "r²SCAN": 0.65}, "r²SCAN+rVV10": {"zero-point_energy_above_the_free_gas's_eV": 0.02, "gas's_wavenumbers_per_cm": [70, 90, 130], "nearest_contacts_Å": "Kr···N 3.01, Kr···B 3.06, Kr···B 3.07, Kr···N 3.07, Kr···B 3.08, Kr···N 3.08", "gas's_Bader_charge": 0.0, "from_its_centre_to_the_untouched_film's_nearest_atom_Å": 2.76, "film's_largest_move_Å": "N 0.25", "film's_strain_energy_eV": 0.12, "film's_bonds_changed": "none", "film's_atoms_within_4_Å_of_that_centre": "N 0.70 -1.14 -2.70; B 1.71 1.71 1.88; B 0.00 0.08 -3.07; N -0.50 -2.41 1.84; B -1.75 1.23 2.21; N -1.42 2.34 1.42; N 1.03 2.75 1.10; N 1.38 -2.86 0.17; N -1.41 0.15 -2.88; N -2.77 0.23 1.72; B 2.12 -1.05 -2.29; N 2.95 1.23 1.27; B -0.16 -2.31 -2.56; B 3.41 0.02 0.74; B 1.54 3.12 -0.27; B 0.58 -3.21 1.31; B -2.23 -0.98 -2.59; B -2.68 -1.17 2.07; B 1.53 -3.04 -1.23; B -0.25 3.17 1.73; B -0.75 -1.74 3.10; N 1.37 1.11 3.20; B 0.15 0.40 3.64; N 3.18 -1.33 1.30; N -1.72 3.11 -1.00; B 2.71 -2.52 0.73; N 2.84 0.19 -2.48; B -2.09 3.17 0.40; N 0.74 1.22 -3.56; B -1.71 -3.17 1.42; N -1.60 -2.27 -2.79; N -1.13 1.16 3.60; N -2.89 -2.39 1.23; N 2.72 -2.27 -1.77"}}, "cell 3": {"energy_above_the_free_gas_eV": {"r²SCAN+rVV10": -0.27, "rev-vdW-DF2": -0.24, "PBE0-D3(BJ)": -0.21, "r²SCAN": 0.08}, "r²SCAN+rVV10": {"zero-point_energy_above_the_free_gas's_eV": 0.01, "gas's_wavenumbers_per_cm": [30, 70, 90], "nearest_contacts_Å": "Kr···B 3.16, Kr···N 3.24, Kr···B 3.25, Kr···N 3.37, Kr···N 3.38, Kr···N 3.39", "gas's_Bader_charge": 0.0, "from_its_centre_to_the_untouched_film's_nearest_atom_Å": 3.13, "film's_largest_move_Å": "N 0.07", "film's_strain_energy_eV": 0.02, "film's_bonds_changed": "none", "film's_atoms_within_4_Å_of_that_centre": "B 1.41 2.11 -1.88; N 0.04 2.31 -2.27; B 1.01 -3.01 -0.67; N 0.04 -2.88 -1.74; N 0.48 -3.28 0.68; N -2.64 -0.98 1.89; N 1.10 2.70 1.78; B -0.61 0.22 3.37; B 1.46 1.62 2.68; B -1.64 -1.85 2.45; N 1.95 2.84 -0.69; N -0.58 -1.24 3.24; N -1.76 0.99 3.02; B -1.76 3.13 0.62; B -2.81 0.36 2.30; B 2.13 2.93 0.73; B -1.35 -3.19 -1.47; N -3.62 -1.13 -0.44; B -0.91 -3.62 0.85; N 2.44 -2.87 -0.81; N 0.56 1.03 3.74; B -0.44 3.57 -1.59; N 2.29 1.46 -2.87; B 1.37 -3.24 1.80"}}, "cell 4": {"energy_above_the_free_gas_eV": {"r²SCAN+rVV10": -0.43, "rev-vdW-DF2": -0.4, "PBE0-D3(BJ)": -0.37, "r²SCAN": -0.1}, "r²SCAN+rVV10": {"zero-point_energy_above_the_free_gas's_eV": 0.01, "gas's_wavenumbers_per_cm": [40, 40, 70], "nearest_contacts_Å": "Kr···B 3.19, Kr···B 3.41, Kr···N 3.46, Kr···B 3.49, Kr···N 3.50, Kr···B 3.50", "gas's_Bader_charge": 0.0, "from_its_centre_to_the_untouched_film's_nearest_atom_Å": 3.19, "film's_largest_move_Å": "N 0.03", "film's_strain_energy_eV": 0.0, "film's_bonds_changed": "none", "film's_atoms_within_4_Å_of_that_centre": "B -2.00 1.91 1.60; B -0.88 0.46 3.26; N 0.60 -3.10 -1.40; B -2.91 1.68 -0.96; N -2.10 0.88 2.65; B -0.04 -2.44 -2.51; B 1.45 2.72 -1.68; N 2.98 -0.37 -1.88; B 3.20 -1.34 -0.79; N -2.97 1.89 0.52; N 0.16 1.44 3.27; N 0.17 2.66 -2.39; B -1.02 3.16 -1.67; N 1.50 3.49 -0.48; N -1.21 3.07 2.00; N -3.52 0.48 -1.51; N 3.63 -1.27 0.60; N -1.45 -2.51 -2.64; B -2.23 -2.91 -1.43; B -3.26 -0.83 -2.05; N 0.79 -1.67 -3.48; N -3.26 -1.95 -1.07; B 1.50 1.03 3.51; N -2.33 2.56 -1.94"}}, "cell 5": {"energy_above_the_free_gas_eV": {"r²SCAN+rVV10": 0.03, "rev-vdW-DF2": 0.07, "PBE0-D3(BJ)": 0.07, "r²SCAN": 0.38}, "r²SCAN+rVV10": {"zero-point_energy_above_the_free_gas's_eV": 0.02, "gas's_wavenumbers_per_cm": [60, 80, 130], "nearest_contacts_Å": "Kr···N 3.05, Kr···B 3.06, Kr···B 3.10, Kr···N 3.12, Kr···B 3.18, Kr···B 3.18", "gas's_Bader_charge": 0.0, "from_its_centre_to_the_untouched_film's_nearest_atom_Å": 2.87, "film's_largest_move_Å": "N 0.18", "film's_strain_energy_eV": 0.08, "film's_bonds_changed": "none", "film's_atoms_within_4_Å_of_that_centre": "N -2.73 0.11 1.35; B 0.40 0.96 -2.88; B -3.07 0.43 -0.05; N 2.79 0.83 1.12; B -1.98 1.32 -2.10; B 2.35 -2.05 0.64; N -2.63 1.64 -0.80; B 1.04 -1.36 -2.70; B 3.21 0.13 -0.08; N 2.10 -1.45 1.97; N -0.74 1.85 -2.62; N 0.42 -2.51 -2.09; B 2.38 1.85 -1.49; B -2.66 -1.25 1.74; N 3.18 -1.29 -0.23; N 0.22 -0.40 -3.47; B 2.72 -0.11 2.26; B 0.74 -3.35 -0.91; B 2.63 2.30 0.89; N 1.68 1.69 -2.75; N 2.28 2.84 -0.44; B -2.61 1.18 2.32; B -0.89 -2.69 2.41; N -1.79 -1.63 2.87; N 3.43 0.89 -1.27; N -3.66 -0.62 -0.92; N 1.86 -3.35 0.10; N 2.47 -1.33 -2.69"}}}, "run_times": ["r²SCAN+rVV10 relaxation and vibrations of the free gas, in VASP (1 atoms): 47 s on 16 vCPUs (AMD EPYC).", "single points in r²SCAN+rVV10, then rev-vdW-DF2, then r²SCAN, then PBE0-D3(BJ), in VASP, 16 runs (1 to 133 atoms): 177 to 1,982 s each on 16 vCPUs (AMD EPYC, Intel Xeon).", "r²SCAN+rVV10 relaxation of the film alone, in VASP, 15 runs (132 atoms): 158 to 523 s each on 16 vCPUs (AMD EPYC, Intel Xeon).", "the search for sites and paths with the learned potential PET-MAD-S 1.6, 5 runs (133 atoms): 2,332 to 5,976 s each on 16 vCPUs (AMD EPYC).", "r²SCAN+rVV10 relaxation of the gas at a site, in VASP, 14 runs (133 atoms): 155 to 506 s each on 16 vCPUs (AMD EPYC, Intel Xeon).", "r²SCAN+rVV10 search for the saddle at a top, in VASP, 14 runs (133 atoms): 391 to 1,264 s each on 16 vCPUs (AMD EPYC, Intel Xeon).", "r²SCAN+rVV10 relaxations from both sides of the highest top, in VASP, 5 runs (133 atoms): 1,057 to 1,639 s each on 16 vCPUs (AMD EPYC, Intel Xeon).", "single points in r²SCAN+rVV10, in VASP, 10 runs (132 atoms): 181 to 304 s each on 16 vCPUs (AMD EPYC, Intel Xeon).", "r²SCAN+rVV10 vibrations of the gas in the held film, in VASP, 10 runs (133 atoms): 299 to 554 s each on 16 vCPUs (AMD EPYC, Intel Xeon)."]}